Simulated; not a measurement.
{"formula": "Ni6AlB2", "space_group": "Immm", "property": "electric field gradients and quadrupole couplings", "method": {"name": "r²SCAN", "program": "our DFT code", "known_error": "In our tests on 74 crystals, 83 quadrupole couplings of various elements lay typically 10% from the measured ones, and within 25% four times in five, though small ones can be far off."}, "notes": ["The gradients are for atoms at rest. Vzz is the tensor's principal value of largest size. A coupling is the size of eQVzz/h, for the isotope's tabulated quadrupole moment Q (Stone, IAEA, INDC(NDS)-0833, 2021). A site's number counts its element's sites in the structure's order."], "caution": "Some of these results are doubtful; see the notes after them.", "structure": {"cell": {"a": 6.648, "b": 6.849, "c": 7.544}, "sites": [["Ni", "8l", 0, 0.2095, 0.2418], ["Ni", "8m", 0.3059, 0, 0.3232], ["Ni", "8n", 0.295, 0.191, 0], ["Al", "2a", 0, 0, 0], ["Al", "2c", 0.5, 0.5, 0], ["B", "4g", 0, 0.3487, 0], ["B", "4j", 0.5, 0, 0.1197]], "relaxed_in": "r²SCAN", "starting_structure": "a calculated one from the Alexandria database"}, "values": {"sites": {"Ni1": {"Vzz_1e21_V_per_m2": 2.59, "asymmetry": 0.98, "isotope": "61Ni", "quadrupole_coupling_size_MHz": 10.1, "highest_NQR_line_MHz": 5.82}, "Ni2": {"Vzz_1e21_V_per_m2": -4.01, "asymmetry": 0.91, "isotope": "61Ni", "quadrupole_coupling_size_MHz": 15.7, "highest_NQR_line_MHz": 8.88}, "Ni3": {"Vzz_1e21_V_per_m2": -3.42, "asymmetry": 0.66, "isotope": "61Ni", "quadrupole_coupling_size_MHz": 13.4, "highest_NQR_line_MHz": 7.17}, "Al1": {"Vzz_1e21_V_per_m2": -0.32, "asymmetry": 0.17, "Vzz_axis": "along c", "isotope": "27Al", "quadrupole_coupling_size_MHz": 1.15, "highest_NQR_line_MHz": 0.344}, "Al2": {"Vzz_1e21_V_per_m2": -0.62, "asymmetry": 0.2, "Vzz_axis": "along c", "isotope": "27Al", "quadrupole_coupling_size_MHz": 2.2, "highest_NQR_line_MHz": 0.654}, "B1": {"Vzz_1e21_V_per_m2": 0.7, "asymmetry": 0.98, "isotope": "11B", "quadrupole_coupling_size_MHz": 0.689, "highest_NQR_line_MHz": 0.396}, "B2": {"Vzz_1e21_V_per_m2": 0.23, "asymmetry": 0.11, "isotope": "11B", "quadrupole_coupling_size_MHz": 0.23, "highest_NQR_line_MHz": 0.115}}}, "ground_state": {"method": "r²SCAN", "program": "our DFT code", "energy_above_hull_meV_per_atom": 68, "magnetic_order": "none"}, "notes_on_the_results": {"notes": ["By Löwdin's projections, Al1's p orbital along the axis of Vzz holds 0.90 electrons, and the two across it 0.79 each on average; Al2's p orbital along the axis of Vzz holds 0.91 electrons, and the two across it 0.88 each on average. These counts move charge from anions to cations, so they compare only between sites with like neighbours, and to about 0.03 electron. In our tests an imbalance of under 0.2 electron followed the gradient poorly.", "The gradient at Ni1, Ni2 and Ni3 is less sure than the known error says. In our repeats of gradients over 0.3 × 10²¹ V/m² that passed our other checks, our DFT code's and VASP's sizes differed by over a quarter at 17 of 48 sites of Ni and 12 of 44 of Ir, against 4% of all others.", "At Ni1, Ni2, Ni3, B1 and B2, a coarser mesh of k-points may change the gradient by up to a quarter, or by 0.04 × 10²¹ V/m² where it is small.", "Where the asymmetry is near 1, Vzz's sign and axis say little."]}, "run_times": {"this_property": ["Our DFT code, r²SCAN single point with electric field gradients, 2 runs (18 atoms): 17 s (8×8×8 k-mesh) and 33 s (11×11×11 k-mesh) on 16 vCPUs (AMD EPYC).", "Our DFT code, r²SCAN single point (18 atoms, 8×8×8 k-mesh): 23 s on 16 vCPUs (AMD EPYC).", "Together these used 19 vCPU-minutes."]}}